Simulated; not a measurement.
{"formula": "FeV3O8", "space_group": "C2", "property": "band gap and magnetic moments under pressure", "method": {"name": "r²SCAN+U (U = 2.5 eV on Fe and 1 eV on V), from cells of slightly less and more volume with the shape and atoms relaxed, at 0 K", "program": "dft", "known_error": "In our tests of r²SCAN on nine mostly stiff crystals without moments, the gap's dE/d ln V was on average 1.0 eV from the measured one and its dE/dP 7 meV per GPa, though a soft crystal's error per GPa can be many times that, and those tests say nothing of a magnet's slopes."}, "notes": ["The remaining notes are on the crystal's structure and ground state.", "In our tests on oxides, the gap in r²SCAN with a U missed measured ones by 0.5 eV on average, and was about as often too wide as too narrow.", "r²SCAN+U can choose the wrong magnetic order, or give one to a crystal that really has none."], "caution": "Some of these results are doubtful; see the notes after them.", "structure": {"cell": {"a": 8.136, "b": 8.177, "c": 8.127, "beta": 90.16}, "sites": [["Fe", "2a", 0, 0, 0], ["V", "2b", 0, 0.5248, 0.5], ["V", "4c", 0.2375, 0.2617, 0.7523], ["O", "4c", 0.1032, 0.131, 0.8444], ["O", "4c", 0.1274, 0.6525, 0.3668], ["O", "4c", 0.1306, 0.3957, 0.6292], ["O", "4c", 0.1563, 0.8681, 0.1021]], "relaxed_in": "r²SCAN+U (U = 2.5 eV on Fe and 1 eV on V)", "starting_structure": "a calculated one from the Alexandria database"}, "values": {"gap_slope_with_pressure_meV_per_GPa": null, "gap_slope_with_log_volume_eV": null, "least_direct_gap_slope_with_log_volume_eV": null, "log_moment_slope_with_log_volume": null, "hydrostatic_bulk_modulus_GPa": null}, "ground_state": {"method": "r²SCAN+U", "program": "dft", "energy_above_hull_meV_per_atom": 91, "band_gap_eV": 0.24, "magnetic_order": "ferrimagnetic"}, "notes_on_the_results": {"notes": ["Under pressure the cell's shape doesn't follow smoothly, so the numbers that follow may be far off, and don't count as results. With 1% less and more volume (steps of 0.01 in ln V), and the shape and atoms relaxed, in the same magnetic order, the pressure changes by +0.11 and −0.10 GPa, which is a bulk modulus of 10.3 GPa. Each 1% of volume changes a by 0.33%, b by 0.21% and c by 0.45%, and the angles too. The r²SCAN+U gap changes by +5 meV when squeezed and by −6 meV when stretched, so dE/d ln V is −0.53 eV and dE/dP is 51.1 meV per GPa. The least direct gap changes by −14 meV when squeezed and by +15 meV when stretched, so its dE/d ln V is 1.47 eV and its dE/dP is −142.4 meV per GPa. The integral of the spin density's size, which is 0.58 μB per atom, changes by +0.02% when squeezed and by −0.02% when stretched, so d ln m/d ln V is −0.02. The net moment doesn't change.", "Its elastic constants didn't settle whether the structure is mechanically stable, and these results are for it with its symmetry kept.", "The remaining notes are on the crystal's structure and ground state.", "The crystal's relaxation began in space group P1 with 12 atoms in the primitive cell, and ended within 0.03 Å of the higher symmetry of space group C2.", "Another structure of this formula, one from Alexandria in space group P-1, lies 73 meV per atom below the crystal."]}, "run_times": {"this_property": ["r²SCAN+U relaxation in a fixed cell, 11 runs (12 atoms, 150 k-points, spin-polarised): from 63 s (1 step) to 7.7 min (17 steps) on 16 vCPUs (Intel Xeon), summing to 44 min.", "r²SCAN+U single point with band energies, 3 runs (12 atoms, 150 k-points, spin-polarised): from 71 s to 91 s (both of those: bands at 235 k-points) on 16 vCPUs (Intel Xeon), summing to 4.1 min.", "Together these used 13 vCPU-hours."]}}